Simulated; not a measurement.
{"formula": "SiO2", "space_group": "C2/c", "property": "point defect", "of": {"defect": "C on O's site", "site": ["O", "8f", 0.2121, 0.4331, 0.6867]}, "method": {"name": "r²SCAN supercell at one k-point, searched from several starting structures in PBEsol, relaxed in VASP, given its energies by single points in our DFT code, corrected for its size, and set against HSE06's band edges", "program": "VASP 6.6.1 for the supercells' structures, with our DFT code for their energies, our DFT code for the band edges and the permittivity, and pydefect 0.10.1 for the correction", "known_error": "Twenty-four acceptors' levels were 0.26 eV from measured ones on average, and mostly too deep; formation energies were 0.5 eV off for Schottky and Frenkel pairs, nearly all in halides, and a like calculation of neutral oxygen vacancies was 0.8 eV off. All those tests but the oxygen vacancies' had VASP's energies for the supercells, and not our DFT code's. The cells weren't relaxed again in our DFT code, which would usually change the energies only slightly. A capture's relaxation and emission peak are more sensitive to that."}, "notes": ["The remaining notes are on the crystal's structure and ground state.", "The gap in r²SCAN is typically 20 to 30% too narrow, by our tests."], "caution": "Some of these results are doubtful; see the notes after them.", "values": {"host_band_gap_eV": 7.77, "stable_charges": [4, 2, 0, -1, -2], "further_charges_may_be_stable": true, "transition_levels": [{"charges": "+4/+2", "above_valence_band_eV": 1.16, "below_conduction_band_eV": 6.61}, {"charges": "+2/0", "above_valence_band_eV": 1.55, "below_conduction_band_eV": 6.23}, {"charges": "0/-1", "above_valence_band_eV": 5.04, "below_conduction_band_eV": 2.74}, {"charges": "-1/-2", "above_valence_band_eV": 5.26, "below_conduction_band_eV": 2.51}], "formation_energy_with_fermi_level_at_valence_band_top_eV": {"+4": null, "+3": null, "+2": null, "+1": 2.57, "0": 4.04, "-1": 9.07, "-2": null}, "formation_energy_with_fermi_level_in_mid_gap_eV": 4.04, "growth_for_these_energies": {"favours_the_defect": "most", "chemical_potentials_from_elements_at_0_K_eV": {"C": 0.0, "O": -4.23}, "in_equilibrium_with": ["elemental C", "solid SiC from the Materials Project"]}, "unpaired_electrons": {"+4": null, "+2": null, "0": 2, "-1": 1, "-2": 0}}, "structure": {"cell": {"a": 13.786, "b": 4.867, "c": 8.708, "beta": 128.84}, "sites": [["Si", "4e", 0, 0.0317, 0.25], ["Si", "8f", 0.1666, 0.2518, 0.1533], ["O", "8f", 0.0638, 0.2249, 0.1853], ["O", "8f", 0.1059, 0.1607, 0.9315], ["O", "8f", 0.2121, 0.4331, 0.6867]], "relaxed_in": "r²SCAN", "starting_structure": "a measured one from the Crystallography Open Database"}, "ground_state": {"method": "r²SCAN", "program": "our DFT code", "energy_above_hull_meV_per_atom": 0, "magnetic_order": "none"}, "notes_on_the_results": {"notes": ["Charges from +4 to −2 were calculated, in a supercell of 72 atoms whose images lie 9.7 Å apart. There, at one mean-value k-point, away from Γ, VASP relaxed 28 defect structures with PBEsol, and then, with r²SCAN, the best at each charge that the defect held. A relaxation stops, often at its first step in the second functional, once it is predicted to gain under 4 meV more in the first or 8 meV in the second, and that gain is counted. One that runs out of steps may have up to 50 meV left. The size correction (after Kumagai and Oba) uses a static permittivity of 4.2 to 4.6 by axis. Of three sites it is on the one that is lowest at a charge of −2, by 0.07 and 0.16 eV in PBEsol. Its other charges were started only there, and on another site its levels may differ.", "Aligned by the mean electrostatic potential, HSE06's valence-band top lies 0.88 eV below r²SCAN's, and its conduction-band bottom 0.30 eV above r²SCAN's, whose gap is 6.60 eV with the supercell's settings. Unless it is said below, a deep level stays put while those edges move, so its depth changes by that edge's shift.", "The formation energies and levels are from single points in our DFT code with r²SCAN, at the same k-point, on the structures that VASP relaxed: the perfect cell's and the defect's at charges of +4, +3, +2, +1, 0, −1 and −2. The elements' energies are our DFT code's too, as the chemical potentials are. The structures, the spins, the orbitals that decide which states count and the relaxation that follows a capture are VASP's. So are r²SCAN's own gap and band edges above, and the energy by which the perfect crystal traps a carrier, which therefore compares only roughly with the energies here.", "The level (+4/+2) takes more than one electron at once, but a charge between may be stable, so a negative U isn't shown. The level (+2/0) takes more than one electron at once, but there the charge +1 lies 0.08 eV higher, so near that a negative U isn't shown.", "At a charge of −2, it has 3 Si at 1.75 to 1.78 Å, where O had 2 Si at 1.62 Å, and lies 0.4 Å off the site, and one Si atom has moved 1.4 Å towards the defect's site. At a charge of −1, with one unpaired electron and 82% of the atoms' spin on one C, it has 2 Si at 1.75 Å, where O had 2 Si at 1.62 Å, and lies 0.3 Å off the site. At a charge of 0, with two unpaired electrons and 82% of the atoms' spin on one C, it has 2 Si at 1.79 Å, where O had 2 Si at 1.62 Å. At a charge of +2, it has 1 O at 1.28 Å, where O had 2 Si at 1.62 Å (of which 2 Si are now 1.98 Å away), and lies 1.1 Å off the site, and one Si atom has moved 1.3 Å off its site. At a charge of +4, it has 1 O at 1.15 Å, where O had 2 Si at 1.62 Å (of which 2 Si are now 3.29 to 3.43 Å away), and lies 1.5 Å off the site, and one Si atom has moved 2.1 Å off its site.", "At a charge of +4 at least one starting structure didn't settle, or rearranged the whole cell, and is left out.", "O₂ is taken as no richer than at 1000 K and 1 bar, and all else is at 0 K. With the Fermi level near enough to the valence-band top, or near enough to the conduction-band bottom, its energy may be below zero, and if so it would form until it had pushed the Fermi level back.", "The size correction reaches 5.3 eV, so the energy at a charge of +4, +3 and +2 is less sure. The charge −1 is stable by only 0.11 eV, which is within this method's error, so it may not be stable at all. No charge more positive than +4 was calculated, though it may reach one, so a level may be missing, and the formation energy too high. Each charge's spin was chosen at a k-point that splits degenerate levels, and in PBEsol unless another came close there, so a higher one may be the true one. Only the nearest neighbours are listed, so longer bonds may be left out. HSE06 often makes so wide a gap too narrow, by a few tenths of an eV or, in the widest, by over 2 eV, so levels may lie further from one edge or both than is given, and one just inside the true gap may be missed. The edges' error also passes into the formation energies of charged states, and of those with a shallow or localised carrier.", "Another form of this crystal is 2 meV per atom lower, so this one may be unstable to a distortion that this supercell can't hold.", "At one or more charges, the potentials at the distant atoms, on which the correction for the supercell's size is aligned, disagree among themselves. So that correction is unusually uncertain there, and the values that it's likeliest to spoil aren't given.", "With two or more holes, this defect may have a lower structure than the search found, since the atoms around it can then bond or move in more ways than were tried. So the values that this is likeliest to change aren't given, and the others are for the structures that were found."]}, "run_times": {"this_property": ["Our DFT code, r²SCAN single point, 9 runs: from 8 s (18 atoms, 45 k-points) to 27 s (72 atoms, 1 k-point, spin-polarised, charged cell) on 4 vCPUs, summing to 2.6 min.", "Our DFT code, HSE06 single point with band energies (18 atoms, 30 k-points, bands at 1 k-point): 49 s on 16 vCPUs (AMD EPYC).", "Our DFT code, r²SCAN single point with band energies (18 atoms, 108 k-points, bands at 4 k-points): 11 s on 4 vCPUs (AMD EPYC).", "Our DFT code, r²SCAN DFPT Γ-point phonons, permittivity and Born charges with their ground state (18 atoms, 45 k-points, further k-points of its own for the field's response): 22 s on 16 vCPUs (AMD EPYC).", "pydefect, finite-size charge corrections, 29 runs: 2 to 4 s each on 4 vCPUs, summing to 69 s.", "Its runs, timed or not, include those on the perfect crystal, and any on an element, but not those behind its hull of competing phases."]}}